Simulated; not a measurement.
{"material": "amorphous SiO₂/largely crystalline HfO₂ with an oxide layer of 75% Al and 25% Sr", "family": "dipole layers between amorphous silica and largely crystalline hafnia", "design": {"dopant": "Al", "codopant": "Sr", "share": 25}, "added_cations_1e14_per_cm2": {"Al": 5.44, "Sr": 1.81}, "method": "Learned potentials made this structure. NEP89 quenched the two films, and PET-MAD relaxed them, and then, with every mass set to 25 u, melted the middle of the stack at 5000 K, held it at 3200 K for 4.5 ps, cooled it to 1400 K in 9 ps and then to 100 K, and relaxed it. r²SCAN at 500 eV (PAW, Γ point, dipole correction) then relaxed it for up to 12 steps, towards 0.12 eV/Å. Atoms tagged 0 stayed where the potentials put them, and those tagged 2 moved as one body. The undoped stacks' and crystalline oxides' values were calculated beforehand in the DFT code, with the same PAW files. A threshold shift is the vacuum step of a blank, which is the same stack with a layer of HfO₂, less this stack's.", "check_against_measurements": "This method missed its check: for six elements, differences between mean shifts were 0.32 V off, where 0.25 was allowed and predicting no change gives 0.44. That supports a large change's direction, and not its size. The other quantities are unchecked. Measured with Al alone, in other stacks: +40 mV for each 10¹⁴/cm² (Suarez-Segovia et al., IEEE Electron Device Letters), and +0.12 V for 0.56 nm of its oxide (Zheng et al., IEEE Transactions on Electron Devices, 2022). Measured with Sr alone, in other stacks: the most negative of five caps of unknown dose (Kirsch et al., Applied Physics Letters, 2008), whose shifts were 0.25 to 0.6 V in size (Sivasubramani et al., VLSI Symposium 2007).", "limits": "There is no silicon channel, gate metal or fixed charge, and the layer was put at the interface by hand. The potentials have no explicit long-range electrostatics. PET-MAD's energies favour large dipoles more than r²SCAN's do, so it probably exaggerates differences between layers. The slab's free faces can set its gap. The melt's height is fixed by an assumed volume for each oxide, which the added thickness mostly repeats.", "note": "This is one small glass. Its step scatters from glass to glass by 0.6 to 1.2 V, depending on the layer, so only the mean of many is a prediction. A state's shares are as the DFT code divides it among the atoms, and another division would give other shares.", "zero_of_the_shifts": "The blank only adds HfO₂ to HfO₂, which should shift nothing, yet its vacuum step lies 0.26 ± 0.05 V from that of the stack with no layer, for an unknown cause. So the zero of these shifts is unsure by about that much, and those from the blank were mostly more negative than the measured ones. This layer's mean shift is negative from the blank and positive from the stack with no layer, so the calculation doesn't show which way it moves a threshold.", "threshold_shift_of_all_cells_V": {"mean": -0.218, "standard_error": 0.081, "cells": 128, "mean_from_the_stack_with_no_layer": 0.046}, "r2SCAN": {"vacuum_step_hafnia_less_silica_eV": -0.42, "slab_gap_eV": 4.228, "highest_filled_state_shares": {"O": 0.96, "Si": 0.0, "Hf": 0.04, "Sr": 0.0, "Al": 0.0}, "lowest_empty_state_shares": {"O": 0.39, "Si": 0.01, "Hf": 0.59, "Sr": 0.0, "Al": 0.0}, "threshold_shift_V": -0.682, "largest_force_left_eV_per_angstrom": 0.104, "dopants": {"Al": {"effective_coordination_number": 4.11, "oxygen_bond_angstrom": 1.772, "share_of_its_oxygens_on_Si": 0.37, "share_of_its_oxygens_on_Hf": 0.63}, "Sr": {"effective_coordination_number": 4.95, "oxygen_bond_angstrom": 2.535, "share_of_its_oxygens_on_Si": 0.7, "share_of_its_oxygens_on_Hf": 0.5}}, "Si_O_Si_bridges": 41, "oxygens_on_one_Si": 14, "O_O_bonds": 0}, "structure_from_the_learned_potentials": {"cell_angstrom": [10.5, 10.5, 28.0], "elements": "O Si O Si O O Si Si O Si O Si O O O O Si O O O O Si Si O O O Si O O O O O Si O O O O Si O O O O Si O O Si Si Si O O O Si O O Si O O O O O O Si Si O O O O O Si Si Si Si O O O O O Hf O Hf O Hf O O O O Hf O O O Hf O O O Hf Hf O O O O O Hf O O O Hf O O O O O Hf Hf Hf Hf Hf Hf O O Hf O O O O Hf Hf O Hf O O Hf O Hf O O O O Hf Hf Hf O O O O O O O O Sr O O Al O Sr O Al Al O O Al O Al Al", "tags": "1100011110000011101010000110011010101000100101000000110010011111111111001212111211112212122112111112212212221221121221222122121222221111221212111111111111111111111", "positions_angstrom": [[2.689, 1.92, 11.787], [6.211, 2.439, 10.781], [5.775, 4.204, 5.264], [0.482, 7.724, 5.908], [7.397, 4.171, 7.274], [3.088, 3.443, 9.537], [5.522, 10.155, 10.662], [6.383, 6.188, 14.321], [5.333, 3.744, 11.215], [7.151, 4.893, 5.827], [1.87, 5.605, 8.143], [2.647, 4.184, 8.153], [4.549, 8.046, 6.165], [10.038, 4.964, 7.139], [6.954, 2.601, 9.348], [7.137, 5.222, 10.158], [6.405, 6.53, 9.513], [0.224, 9.252, 5.363], [7.609, 7.63, 9.389], [6.677, 8.81, 7.278], [5.328, 6.548, 10.827], [1.114, 0.074, 5.816], [10.056, 5.0, 5.508], [2.691, 8.866, 8.069], [0.391, 0.531, 7.184], [0.768, 5.371, 12.132], [0.744, 5.128, 13.763], [0.072, 7.45, 7.483], [1.223, 1.496, 5.035], [10.271, 5.93, 9.679], [0.89, 2.66, 10.128], [8.544, 4.627, 5.003], [2.869, 9.594, 9.508], [0.797, 4.043, 5.027], [10.235, 6.272, 14.397], [3.434, 2.932, 5.319], [6.955, 10.005, 9.832], [5.918, 7.465, 6.796], [4.088, 4.281, 7.418], [10.306, 6.548, 5.025], [7.398, 7.274, 17.374], [8.363, 1.619, 7.369], [0.286, 5.98, 8.164], [9.354, 3.778, 10.991], [2.669, 10.062, 5.869], [6.062, 5.154, 11.424], [9.507, 0.617, 7.991], [7.537, 9.067, 8.624], [5.611, 6.534, 8.089], [2.092, 7.518, 5.856], [8.942, 9.605, 8.096], [4.738, 3.371, 6.221], [5.161, 1.224, 10.606], [9.572, 1.128, 9.536], [7.131, 2.637, 7.759], [1.788, 3.089, 7.281], [7.266, 2.116, 11.928], [5.706, 2.26, 6.992], [6.842, 6.506, 5.859], [7.232, 0.096, 13.997], [4.462, 9.326, 9.786], [9.96, 2.272, 10.711], [2.239, 6.381, 15.899], [6.436, 5.276, 12.985], [5.95, 5.692, 15.792], [1.986, 8.914, 10.65], [5.36, 9.618, 12.179], [2.576, 0.713, 9.419], [2.411, 2.131, 10.239], [9.922, 5.311, 11.144], [1.808, 2.898, 5.643], [3.081, 8.616, 6.503], [1.422, 9.828, 16.652], [2.125, 8.988, 22.993], [9.294, 10.214, 19.205], [5.625, 8.986, 22.989], [6.816, 4.037, 17.872], [8.364, 1.563, 13.511], [9.247, 5.257, 19.441], [3.876, 2.589, 22.555], [2.247, 1.934, 14.819], [3.851, 1.137, 18.835], [6.814, 9.665, 16.852], [2.176, 5.495, 14.5], [3.878, 4.059, 21.164], [7.377, 4.057, 21.173], [4.937, 4.33, 17.213], [2.134, 6.546, 22.937], [7.856, 6.96, 14.549], [0.375, 4.061, 21.176], [7.374, 2.584, 22.559], [0.855, 6.234, 16.769], [2.099, 10.017, 13.508], [9.124, 6.544, 22.944], [3.58, 6.867, 18.89], [8.517, 3.227, 16.694], [1.818, 7.908, 18.957], [3.704, 0.629, 16.858], [2.239, 5.383, 19.329], [2.129, 3.737, 22.985], [7.379, 1.332, 20.973], [5.82, 8.127, 16.227], [3.883, 6.587, 20.978], [0.368, 1.335, 20.978], [8.856, 5.202, 17.041], [5.628, 5.176, 21.461], [0.373, 9.307, 21.179], [7.378, 6.585, 20.982], [4.764, 3.178, 15.73], [3.874, 9.307, 21.172], [9.123, 3.736, 22.992], [9.284, 7.021, 16.312], [0.449, 6.206, 18.864], [3.876, 7.838, 22.565], [0.439, 9.7, 14.699], [0.375, 7.84, 22.572], [9.125, 5.177, 21.468], [2.126, 0.114, 19.289], [5.626, 1.293, 22.925], [7.375, 7.837, 22.569], [3.874, 1.332, 20.973], [9.88, 7.762, 18.217], [7.377, 9.304, 21.174], [5.627, 6.543, 22.938], [7.466, 5.752, 18.618], [0.374, 2.589, 22.563], [4.037, 3.002, 18.416], [5.626, 10.42, 21.456], [0.377, 6.588, 20.987], [9.123, 8.988, 22.997], [2.124, 10.424, 21.461], [5.623, 3.735, 22.985], [0.587, 9.501, 18.482], [5.554, 0.153, 19.299], [9.974, 8.739, 13.139], [7.814, 1.681, 17.658], [2.123, 1.297, 22.929], [9.124, 10.424, 21.462], [7.425, 0.058, 18.459], [2.128, 5.177, 21.463], [2.483, 7.902, 15.383], [9.121, 1.294, 22.936], [3.404, 5.854, 16.954], [5.389, 5.833, 19.022], [0.26, 3.652, 14.021], [8.93, 6.374, 11.854], [5.413, 7.452, 14.154], [4.442, 1.178, 13.882], [10.213, 9.476, 10.917], [10.433, 2.808, 16.716], [9.852, 1.316, 11.996], [3.211, 9.401, 16.303], [9.564, 8.863, 15.808], [3.396, 8.027, 12.745], [4.229, 8.336, 17.489], [3.895, 1.755, 15.49], [0.593, 2.407, 15.187], [4.644, 9.489, 15.148], [10.146, 0.988, 14.618], [9.16, 7.217, 13.342], [8.031, 2.96, 14.836], [5.546, 10.306, 13.823], [2.768, 1.116, 13.271]]}, "structure_after_r2SCAN": {"cell_angstrom": [10.5, 10.5, 28.0], "elements": "O Si O Si O O Si Si O Si O Si O O O O Si O O O O Si Si O O O Si O O O O O Si O O O O Si O O O O Si O O Si Si Si O O O Si O O Si O O O O O O Si Si O O O O O Si Si Si Si O O O O O Hf O Hf O Hf O O O O Hf O O O Hf O O O Hf Hf O O O O O Hf O O O Hf O O O O O Hf Hf Hf Hf Hf Hf O O Hf O O O O Hf Hf O Hf O O Hf O Hf O O O O Hf Hf Hf O O O O O O O O Sr O O Al O Sr O Al Al O O Al O Al Al", "tags": "1100011110000011101010000110011010101000100101000000110010011111111111001212111211112212122112111112212212221221121221222122121222221111221212111111111111111111111", "positions_angstrom": [[2.739, 1.884, 11.763], [6.266, 2.401, 10.796], [5.775, 4.204, 5.264], [0.482, 7.724, 5.908], [7.397, 4.171, 7.274], [3.118, 3.445, 9.528], [5.594, 10.136, 10.626], [6.617, 6.077, 14.236], [5.394, 3.714, 11.202], [7.151, 4.893, 5.827], [1.87, 5.605, 8.143], [2.647, 4.184, 8.153], [4.549, 8.046, 6.165], [10.038, 4.964, 7.139], [6.965, 2.575, 9.342], [7.192, 5.199, 10.088], [6.421, 6.512, 9.504], [0.224, 9.252, 5.363], [7.596, 7.636, 9.392], [6.677, 8.81, 7.278], [5.389, 6.493, 10.848], [1.114, 0.074, 5.816], [10.056, 5.0, 5.508], [2.691, 8.866, 8.069], [0.391, 0.531, 7.184], [0.897, 5.298, 12.018], [0.942, 5.059, 13.65], [0.072, 7.45, 7.483], [1.223, 1.496, 5.035], [10.275, 5.923, 9.662], [0.94, 2.62, 10.082], [8.544, 4.627, 5.003], [2.964, 9.588, 9.49], [0.797, 4.043, 5.027], [10.479, 6.241, 14.281], [3.434, 2.932, 5.319], [7.021, 10.046, 9.809], [5.918, 7.465, 6.796], [4.088, 4.281, 7.418], [10.306, 6.548, 5.025], [7.648, 7.199, 17.304], [8.363, 1.619, 7.369], [0.286, 5.98, 8.164], [9.412, 3.748, 10.961], [2.669, 10.062, 5.869], [6.17, 5.101, 11.392], [9.507, 0.617, 7.991], [7.537, 9.067, 8.624], [5.611, 6.534, 8.089], [2.092, 7.518, 5.856], [8.942, 9.605, 8.096], [4.738, 3.371, 6.221], [5.203, 1.195, 10.644], [9.591, 1.121, 9.526], [7.131, 2.637, 7.759], [1.788, 3.089, 7.281], [7.357, 2.088, 11.909], [5.706, 2.26, 6.992], [6.842, 6.506, 5.859], [7.4, 0.009, 13.902], [4.568, 9.336, 9.682], [10.019, 2.248, 10.687], [2.503, 6.227, 15.773], [6.672, 5.144, 12.916], [6.188, 5.604, 15.713], [2.144, 8.896, 10.662], [5.486, 9.522, 12.105], [2.647, 0.702, 9.39], [2.465, 2.115, 10.22], [9.998, 5.269, 11.12], [1.808, 2.898, 5.643], [3.081, 8.616, 6.503], [1.653, 9.648, 16.544], [2.405, 8.796, 22.844], [9.558, 10.029, 19.083], [5.905, 8.794, 22.84], [7.082, 3.918, 17.774], [8.5, 1.514, 13.474], [9.512, 5.066, 19.295], [4.156, 2.396, 22.406], [2.439, 1.876, 14.768], [4.12, 0.965, 18.703], [7.038, 9.585, 16.723], [2.403, 5.381, 14.345], [4.158, 3.866, 21.016], [7.658, 3.865, 21.025], [5.205, 4.182, 17.104], [2.414, 6.353, 22.789], [8.074, 6.859, 14.496], [0.655, 3.869, 21.028], [7.655, 2.392, 22.411], [1.116, 6.081, 16.627], [2.265, 9.942, 13.471], [9.405, 6.352, 22.796], [3.843, 6.705, 18.761], [8.755, 3.132, 16.641], [2.088, 7.723, 18.842], [3.924, 0.476, 16.725], [2.517, 5.199, 19.181], [2.409, 3.545, 22.836], [7.66, 1.14, 20.825], [6.086, 8.023, 16.118], [4.164, 6.394, 20.83], [0.648, 1.143, 20.83], [9.086, 5.119, 16.916], [5.908, 4.983, 21.313], [0.653, 9.114, 21.031], [7.658, 6.392, 20.834], [5.033, 3.048, 15.606], [4.154, 9.114, 21.024], [9.404, 3.543, 22.844], [9.552, 6.916, 16.222], [0.725, 5.998, 18.725], [4.157, 7.645, 22.417], [0.6, 9.662, 14.645], [0.655, 7.648, 22.424], [9.406, 4.984, 21.32], [2.408, -0.075, 19.152], [5.907, 1.1, 22.776], [7.656, 7.644, 22.42], [4.154, 1.139, 20.825], [10.161, 7.584, 18.12], [7.658, 9.112, 21.026], [5.907, 6.35, 22.79], [7.726, 5.655, 18.517], [0.654, 2.396, 22.414], [4.333, 2.824, 18.276], [5.906, 10.228, 21.307], [0.658, 6.395, 20.839], [9.404, 8.796, 22.848], [2.404, 10.232, 21.313], [5.903, 3.542, 22.837], [0.855, 9.318, 18.398], [5.817, -0.026, 19.159], [10.15, 8.709, 13.066], [8.1, 1.547, 17.578], [2.404, 1.104, 22.781], [9.404, 10.232, 21.314], [7.694, -0.084, 18.347], [2.409, 4.985, 21.314], [2.762, 7.742, 15.273], [9.402, 1.101, 22.787], [3.656, 5.677, 16.816], [5.652, 5.689, 18.886], [0.444, 3.592, 13.932], [9.033, 6.33, 11.843], [5.65, 7.327, 14.009], [4.599, 1.069, 13.787], [10.378, 9.478, 10.883], [10.685, 2.764, 16.653], [9.962, 1.282, 11.964], [3.445, 9.243, 16.188], [9.738, 8.78, 15.728], [3.569, 7.915, 12.723], [4.482, 8.188, 17.37], [4.098, 1.659, 15.41], [0.788, 2.36, 15.109], [4.858, 9.347, 15.027], [10.307, 0.948, 14.567], [9.348, 7.192, 13.294], [8.224, 2.917, 14.788], [5.716, 10.212, 13.737], [2.917, 1.044, 13.22]]}, "run_times": ["melt and quench of 2 cells with the learned potential PET-MAD, 64 runs (163 atoms): 3,071 to 5,896 s each on 4 vCPUs (AMD EPYC, Intel Xeon).", "r²SCAN relaxation, 128 runs (163 atoms): 116 to 960 s each on 16 vCPUs (AMD EPYC, Intel Xeon).", "HSE06 single point, 4 runs (163 atoms): 497 to 855 s each on 16 vCPUs (AMD EPYC, Intel Xeon)."]}